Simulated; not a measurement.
{"formula": "LuH2", "space_group": "Fm-3m", "property": "sound speeds, the Debye temperature, and rough estimates of the thermal conductivity", "method": {"name": "Christoffel's equation for sound, starting from the crystal as relaxed in BLYP", "program": "dft", "run_in": "BLYP", "by_quantity": ["Debye temperature, longitudinal speed of sound, transverse speed of sound: BLYP, from the elastic constants"], "in_general": "The elastic constants, from strained cells in the ground state's own method, give the speeds and the Debye temperature. Cahill's model gives the conductivity of a glass, and Slack's formula a rough one for the crystal, with no scattering calculated and the anharmonicity guessed from Poisson's ratio. In our test on 51 measured crystals, with r²SCAN's elastic constants, Slack's was typically off by a factor of 2.6, either way. The ground state's own program gives the stresses. Our own scripts fit the elastic constants to them, and apply the published formulas."}, "structure": {"cell": {"a": 5.069}, "sites": [["Lu", "4a", 0, 0, 0], ["H", "8c", 0.25, 0.25, 0.25]], "relaxed_in": "BLYP", "starting_structure": "a measured one from the Crystallography Open Database"}, "values": {"longitudinal_sound_speed_of_a_polycrystal_in_km/s": 4.26, "shear_sound_speed_of_a_polycrystal_in_km/s": 2.54, "Debye_mean_of_the_sound_speeds_in_km/s": 2.79, "highest_sound_speed_in_any_direction_in_km/s": 4.5, "lowest_sound_speed_in_any_direction_in_km/s": 2.15, "acoustic_impedance_of_a_polycrystal_in_MRayl": 38.4, "Debye_temperature_from_the_elastic_constants_in_K": 375, "least_lattice_thermal_conductivity_at_300_K_by_Cahill's_model_in_W/(m_K)": 0.96, "lattice_thermal_conductivity_at_300_K_by_Slack's_formula_in_W/(m_K)": null}, "notes_on_the_results": {"notes": ["Sound, from the elastic constants by the DFT code's BLYP: in a polycrystal 4.26 km/s lengthwise and 2.54 in shear, from a bulk modulus of 86.4 GPa, a shear modulus of 58.0 GPa and a density of 9.02 g/cm³. Its acoustic impedance is 38.4 MRayl.", "The three waves' speeds in km/s are 3.97, 2.83 and 2.83 along a. Over all directions they range from 2.15 to 4.50.", "Debye temperature: 375 K, from a mean speed of 2.79 km/s, which is over the single crystal's directions and weights the slowest waves most.", "Cahill's model gives 0.96 W/(m K) at 300 K for the conductivity that its lattice would have as a glass, which is roughly the least that it could have.", "In BLYP it is a metal, whose electrons carry and scatter heat, so Slack's estimate is left out."]}, "run_times": {"this_calculation": ["BLYP relaxation in a fixed cell for the elastic constants, 2 runs (3 atoms, 21×21×21 k-mesh, 3 steps): 6 to 9 s each on 16 vCPUs (AMD EPYC)."]}}